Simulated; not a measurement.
{"formula": "BeSnAs2", "space_group": "I-42d", "property": "point defect", "of": {"defect": "Al on Sn's site"}, "method": {"name": "HSE06 supercell at one k-point, with the atoms held where r²SCAN left them after a search in PBEsol, and corrected for its size", "program": "VASP 6.6.1, with our DFT code for the band gap and the permittivities, and pydefect 0.10.1 for the correction", "known_error": "Only two deep acceptors' levels were checked, which were 0.06 and 0.13 eV deeper than measured."}, "notes": ["Charges from +1 to −1 were calculated, in a supercell of 48 atoms whose images lie 10.5 Å apart. There, at one mean-value k-point, away from Γ, VASP relaxed six defect structures with PBEsol, and then, with r²SCAN, the best at each charge that the defect held. A relaxation stops, often at its first step in the second functional, once it is predicted to gain under 4 meV more in the first or 8 meV in the second, and that gain is counted. One that runs out of steps may have up to 50 meV left. The size correction (after Kumagai and Oba) uses a static permittivity of 13.2 to 13.3 by axis.", "Only the nearest neighbours are listed, so longer bonds may be left out.", "A shallow level's depth isn't the hybrid's own, since the model takes its mass and permittivity from the study in r²SCAN.", "The remaining notes are on the crystal's structure and ground state.", "With spin–orbit coupling a gap in r²SCAN is usually too narrow, so it needn't be nearer the real one than the gap without."], "caution": "Some of these results are doubtful; see the notes after them.", "structure": {"cell": {"a": 5.613, "c": 11.295}, "sites": [["Be", "4a", 0, 0, 0], ["Sn", "4b", 0, 0, 0.5], ["As", "8d", 0.1974, 0.25, 0.125]], "relaxed_in": "r²SCAN", "starting_structure": "a calculated one from the Materials Project"}, "values": {"host_band_gap_eV": 1.33, "stable_charges": [0, -1], "transition_levels": [{"charges": "0/-1", "above_valence_band_eV": 0.03, "below_conduction_band_eV": 1.31, "kind": "shallow acceptor"}]}, "ground_state": {"method": "r²SCAN", "program": "our DFT code", "energy_above_hull_meV_per_atom": 0, "magnetic_order": "none"}, "notes_on_the_results": {"notes": ["VASP then ran HSE06 on two of the defect's structures and on the perfect cell, with the atoms held. Those are the states that were stable in r²SCAN or might become so, and the hybrid hasn't tested any other charge. The valence-band top is the perfect cell's highest level, moved by r²SCAN's step from its k-point to the true top, and the gap of 1.3 eV is HSE06's by our DFT code. These values leave out spin–orbit coupling, which narrows the ground state's gap by 0.11 eV.", "As the Fermi level rises through the gap, the defect's charge goes from 0 to −1. (0/−1) is shallow: no deeper state of its hole was found, and a hydrogen-like model with a calculated band mass of 0.38 free-electron masses binds it by roughly 0.029 eV. No positive state was found to be stable in the gap.", "Counting from the valence-band top, the study from r²SCAN's energies, in the same gap, has (0/−1) shallow, about 0.029 eV from the valence-band top by a hydrogen-like model.", "At a charge of −1, it has 4 As at 2.47 Å, where Sn had 4 As at 2.62 Å.", "In HSE06 some of the charge is in a band at a charge of 0, so that state is left out.", "These further numbers aren't settled. A state at a charge of 0 isn't counted, since some of the charge is in a band. If it is counted, then by HSE06's own states, at 0 and −1, (0/−1) lies 0.22 eV inside the valence band. The energy of so spread a hole depends on the cell. At its one k-point, the perfect crystal's highest filled level lies 0.56 eV below the valence-band top, and the hole gains up to 0.12 eV by exchange with itself.", "The remaining notes are on the crystal's structure and ground state.", "At its size, the gap in r²SCAN is typically 20 to 40% too narrow, by our tests, and can be under half the real one."]}, "run_times": {"this_property": ["Our DFT code, r²SCAN single point (8 atoms, 75 k-points): 9 s on 4 vCPUs (Intel Xeon Platinum 8375C).", "Our DFT code, HSE06 single point with band energies, 2 runs (8 atoms, 75 k-points, bands at 1 k-point): 29 s each on 16 vCPUs.", "Our DFT code, r²SCAN single point with band energies (8 atoms, 5×5×5 k-mesh, bands at 4 k-points): 6 s on 4 vCPUs (AMD EPYC).", "Our DFT code, r²SCAN DFPT Γ-point phonons, permittivity and Born charges with their ground state (8 atoms, 147 k-points, 8×8×8 k-mesh for the density and further k-points of its own for the field's response): 5.8 min on 4 vCPUs (Intel Xeon Platinum 8375C).", "pydefect, finite-size charge corrections, 6 runs: 2 to 4 s each on 4 vCPUs (AMD EPYC), summing to 15 s.", "Its runs, timed or not, include those on the perfect crystal, and the semilocal search for the defect's structures."]}}